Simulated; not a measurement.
{"formula": "NiTi2S4", "space_group": "C2/m", "property": "phonon spectrum", "method": {"name": "harmonic phonons by finite displacements in r²SCAN", "program": "The DFT code for the forces and phonopy 4.13 for the interpolation, with our own scripts for the force constants and sums", "known_error": "In our tests on crystals that r²SCAN makes magnetic metals, the highest optical frequency at Γ, without any longitudinal shift, was typically 4% from the measured one and at worst 19% (12 crystals), but it gave a stable ferromagnet (hcp Co) a large imaginary mode in two programs."}, "notes": ["The force constants are from frozen waves at 12 distinct wavevectors, on a superlattice that is at least 11 Å across.", "The electrons are smeared by 0.15 eV, which weakens any anomaly that comes from the Fermi surface.", "The sums over the modes are given whether or not the crystal survives to each temperature, and leave out anharmonicity, thermal expansion, the electrons' part and the spins' part.", "The forces are those of its calculated ferrimagnetic order at 0 K.", "The k-points can move a metal's low modes far: in our tests a denser mesh raised one by half in one metal, and made a large imaginary one real in another.", "The spectrum is that of this magnetic state, and weak moments that the real metal lacks could hide an instability.", "An instability that the Fermi surface causes between the calculated wavevectors could be missed, as could a weak one to a uniform strain.", "The Debye temperature is that of a Debye spectrum with the same mean frequency, and can lie far from the usual one, which rests on the sound waves.", "The dispersion's lines are in the reciprocal axes of the conventional cell, and run from Γ up to the wave that doubles the primitive cell. A point with * is interpolated, which is least sure for the lowest branches, and can make a real mode imaginary.", "Wavevectors q are in the reciprocal axes of the conventional cell.", "The remaining notes are on the crystal's structure and ground state.", "The crystal lies 8 meV per atom above another structure of this formula, one built by analogy with a form of NiZr₂S₄, in space group Cm.", "A real form can lie above another if it is made at high pressure or temperature. DFT can also misrank two forms, as r²SCAN puts rutile above anatase, and hcp Co above bcc.", "Without a U, r²SCAN can turn an insulating sulfide or selenide with moments into a metal, as r²SCAN did GaV₄S₈ in our tests, though most such metals had no gap in HSE06 either.", "r²SCAN can give a metal moments that are too large, or that the real one lacks, and can choose the wrong order."], "structure": {"cell": {"a": 12.758, "b": 3.412, "c": 5.901, "beta": 117.48}, "sites": [["Ni", "2a", 0, 0, 0], ["Ti", "4i", 0.2575, 0, 0.2642], ["S", "4i", 0.1201, 0, 0.447], ["S", "4i", 0.3757, 0, 0.0382]], "relaxed_in": "r²SCAN", "starting_structure": "a calculated one from the Materials Project"}, "values": {"has_imaginary_modes": false, "highest_frequency_cm-1": 399, "optical_frequencies_at_gamma_cm-1": [119, 131, 152, 163, 165, 198, 237, 257, 258, 258, 269, 281, 298, 306, 336, 340, 376, 389], "frequencies_at_zone_boundary_cm-1": {"q = (1, 0, 0)": [78, 85, 105, 108, 136, 148, 156, 179, 206, 234, 251, 251, 258, 273, 275, 293, 298, 333, 336, 369, 399], "q = (1, 0, 1/2)": [80, 80, 120, 120, 123, 128, 142, 162, 164, 237, 251, 269, 279, 281, 288, 302, 307, 324, 326, 372, 374], "q = (0, 0, 1/2)": [91, 102, 105, 131, 136, 139, 140, 162, 179, 237, 250, 269, 271, 276, 287, 290, 299, 317, 337, 374, 377], "q = (1/2, 1/2, 1/2)": [113, 132, 136, 158, 158, 171, 175, 188, 199, 242, 246, 260, 274, 285, 293, 320, 330, 334, 343, 352, 358], "q = (1/2, 1/2, 0)": [123, 132, 134, 145, 146, 161, 171, 191, 191, 260, 272, 275, 277, 295, 301, 308, 320, 324, 334, 343, 349]}, "dispersion_cm-1": {"(ζ, 0, 0)": {"ζ = 0": [0, 0, 0, 119, 131, 152, 163, 165, 198, 237, 257, 258, 258, 269, 281, 298, 306, 336, 340, 376, 389], "ζ = 1/4*": [23, 26, 43, 119, 129, 152, 162, 168, 198, 237, 255, 256, 259, 269, 281, 296, 307, 332, 342, 372, 392], "ζ = 1/2*": [46, 51, 83, 116, 125, 153, 161, 174, 200, 236, 253, 254, 260, 269, 280, 294, 306, 329, 342, 368, 396], "ζ = 3/4*": [67, 73, 111, 114, 119, 155, 156, 178, 204, 234, 251, 252, 259, 271, 278, 293, 301, 331, 339, 368, 398], "ζ = 1": [78, 85, 105, 108, 136, 148, 156, 179, 206, 234, 251, 251, 258, 273, 275, 293, 298, 333, 336, 369, 399]}, "(0, ζ, 0)": {"ζ = 0": [0, 0, 0, 119, 131, 152, 163, 165, 198, 237, 257, 258, 258, 269, 281, 298, 306, 336, 340, 376, 389], "ζ = 1/4*": [79, 93, 122, 129, 142, 154, 166, 177, 191, 245, 258, 272, 277, 285, 289, 299, 307, 319, 335, 364, 365], "ζ = 1/2*": [124, 132, 133, 145, 146, 166, 169, 186, 196, 264, 268, 272, 280, 295, 302, 310, 317, 324, 335, 342, 351], "ζ = 3/4*": [105, 116, 117, 123, 144, 148, 165, 177, 197, 255, 261, 282, 283, 290, 295, 299, 304, 321, 322, 348, 376], "ζ = 1": [78, 85, 105, 108, 136, 148, 156, 179, 206, 234, 251, 251, 258, 273, 275, 293, 298, 333, 336, 369, 399]}, "(0, 0, ζ)": {"ζ = 0": [0, 0, 0, 119, 131, 152, 163, 165, 198, 237, 257, 258, 258, 269, 281, 298, 306, 336, 340, 376, 389], "ζ = 1/8*": [30, 30, 48, 119, 131, 151, 161, 166, 195, 237, 256, 256, 265, 269, 280, 298, 305, 329, 343, 374, 388], "ζ = 1/4*": [58, 59, 90, 117, 131, 148, 156, 166, 189, 238, 253, 260, 269, 274, 276, 297, 307, 319, 344, 372, 384], "ζ = 3/8*": [81, 85, 113, 120, 131, 143, 148, 163, 182, 237, 251, 268, 270, 272, 282, 293, 307, 313, 340, 373, 380], "ζ = 1/2": [91, 102, 105, 131, 136, 139, 140, 162, 179, 237, 250, 269, 271, 276, 287, 290, 299, 317, 337, 374, 377]}}, "density_of_states": {"bin_width_cm-1": 20, "percent_of_modes": [0, 0, 1, 1, 3, 6, 10, 9, 8, 5, 0, 1, 7, 11, 11, 9, 9, 5, 4, 1]}, "mean_frequency_cm-1": 233, "mean_frequency_by_element_cm-1": {"Ni": 133, "Ti": 200, "S": 274}, "debye_temperature_of_the_mean_frequency_K": 447, "widest_gap_cm-1": 28, "branch_groups": [{"branches": 9, "range_cm-1": [0, 206], "kinetic_energy_percent": {"Ti": 46, "Ni": 32, "S": 22}}, {"branches": 12, "range_cm-1": [234, 399], "kinetic_energy_percent": {"S": 83, "Ti": 16}}], "zero_point_energy_meV_per_atom": 43.4, "vibrational_free_energy_meV_per_atom": {"50 K": 43, "100 K": 41, "200 K": 29, "298 K": 7, "600 K": -101, "1000 K": -303}, "vibrational_entropy_J_per_K_mol_atoms": {"50 K": 1.3, "100 K": 6.3, "200 K": 17.2, "298 K": 25.6, "600 K": 41.9, "1000 K": 54.4}, "isochoric_heat_capacity_J_per_K_mol_atoms": {"50 K": 3.6, "100 K": 11.3, "200 K": 19.5, "298 K": 22.2, "600 K": 24.2, "1000 K": 24.7}, "isochoric_specific_heat_at_298_K_J_per_g_K": 0.55, "mean_on_site_force_constant_N_per_m": {"Ni": 66, "Ti": 132, "S": 152}, "rms_displacement_along_one_axis_at_298_K_Å": {"Ni": 0.094, "Ti": 0.082, "S": 0.074}, "rms_displacement_along_one_axis_at_0_K_Å": {"Ni": 0.048, "Ti": 0.046, "S": 0.047}, "rms_displacement_by_axis_at_298_K_Å": {"Ni": {"a": 0.094, "b": 0.096, "c": 0.097}, "Ti": {"a": 0.079, "b": 0.085, "c": 0.083}, "S": {"a": 0.075, "b": 0.074, "c": 0.073}}}, "ground_state": {"method": "r²SCAN", "program": "dft", "energy_above_hull_meV_per_atom": 8, "magnetic_order": "ferrimagnetic"}, "notes_on_the_results": {"notes": ["The zone's boundary is listed only where a wave doubles the cell. The softest mode there has 53% of its kinetic energy on Ti and 47% on S, and moves the atoms mostly along b. Ti moves furthest."]}, "run_times": {"this_property": ["r²SCAN single point, 117 runs (spin-polarised): from 39 s (7 atoms, 864 k-points) to 8.9 min (42 atoms, 144 k-points) on 16 vCPUs (AMD EPYC), summing to 5.7 h.", "phonopy, phonon spectrum and thermal properties from given force constants (7 atoms): 2 s on 4 vCPUs (AMD EPYC).", "phonopy, phonon density of states from given force constants (7 atoms): 1 s on 4 vCPUs (AMD EPYC).", "phonopy, phonon dispersion from given force constants (7 atoms): 2 s on 4 vCPUs (AMD EPYC).", "Together these used 91 vCPU-hours."]}}